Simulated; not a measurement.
{"formula": "Cu2CdSiTe2S2", "space_group": "C2", "property": "band gap", "method": {"name": "HSE06, without phonons or spin–orbit coupling, but for the values that name the coupling", "program": "dft", "known_error": "In our tests on 80 compounds of Cu or Ag, HSE06 missed the measured gap by 0.35 eV on average, and was usually too narrow."}, "notes": ["The change that spin–orbit coupling makes to the gap is from HSE06 made self-consistent with it."], "values": {"band_gap_eV": 1.62, "gap_type": "direct", "valence_top_at": "Γ", "conduction_bottom_at": "Γ", "least_direct_gap_eV": 1.62, "band_gap_with_spin_orbit_eV": 1.55, "least_direct_gap_with_spin_orbit_eV": 1.55}, "structure": {"cell": {"a": 12.281, "b": 5.805, "c": 5.792, "beta": 115.89}, "sites": [["Cu", "4c", 0.25, 0, 0.3014], ["Cd", "2a", 0, 0.4802, 0], ["Si", "2b", 0, 0.0436, 0.5], ["Te", "4c", 0.1387, 0.7884, 0.8628], ["S", "4c", 0.126, 0.2372, 0.4034]], "relaxed_in": "r²SCAN", "starting_structure": "a calculated one from the Open Quantum Materials Database"}, "ground_state": {"method": "r²SCAN", "program": "dft", "energy_above_hull_meV_per_atom": 58, "band_gap_eV": 0.98, "band_gap_with_spin_orbit_eV": 0.94, "magnetic_order": "none"}, "run_times": {"this_property": ["HSE06 single point with band energies (8 atoms, 75 k-points, bands at 2 k-points): 38 s on 16 vCPUs (AMD EPYC).", "HSE06 single point (8 atoms, 24 k-points): 9 s on 16 vCPUs (AMD EPYC).", "HSE06+SOC single point (8 atoms, 24 k-points): 51 s on 16 vCPUs (AMD EPYC).", "Together these used 26 vCPU-minutes."]}}